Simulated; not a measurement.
{"material": "HfNi₂Ga on BAs(110)", "family": "metallic compounds on III–V and II–VI semiconductors", "design": {"semiconductor": "BAs", "face": "(110)", "contact": "HfNi2Ga"}, "name": "HfNi₂Ga on BAs(110)", "semiconductor": "BAs", "semiconductor_face": "(110)", "contact": "HfNi2Ga", "contact_structure": "relaxed from COD 1523077", "contact_space_group": "Fm-3m", "spin": "none, so any magnetic order is left out", "terminating_element": null, "segregated_element": null, "method": "Periodic cells of alternating semiconductor and contact, each with two interfaces and its own orientation of the contact, which takes the strain. The learned potential PET-MAD chose each cell's endings and arrangement. Our DFT code then relaxed all but the semiconductor's middle in r²SCAN (PAW, 480 eV). A barrier joins r²SCAN's Fermi level to the bulk's HSE06 band edges through the electrostatic potential in that middle, with spin–orbit coupling in the valence edge. It and the interface energy are means of the cell's two interfaces. The interface energy is against the bulk semiconductor and the strained contact, whose strain energy is the learned potential's, at the chemical potentials given, which are in the middle of any range that is left free, and against the pure element for any added atoms. That with no reservoir has each cell at the potentials that favour it least, of those that the two crystals allow. A relaxation has settled once its forces are under 0.12 eV/Å and the next step promises under 0.03 eV, or once they are under 0.35 eV/Å and two steps have gained under 0.03 eV.", "check_against_measurements": {"summary": "This method failed its comparison with measurements on such contacts. Against 47 published barriers of cleanly laid contacts on III–V crystals, nearly all pure metals and two on an antimony-covered face, it was 0.30 eV off (root mean square), and 0.19 eV too low on average. The difference between two contacts on one crystal was 0.22 eV off, which is worse than the 0.17 eV of predicting none, though the difference between two semiconductors under one metal did beat that. These compounds, the ordered alloys and interface energies are unchecked. So these values are this method's, and aren't known to be a real contact's.", "properties": {}}, "notes": ["with one cell, the barrier is that of the arrangement found, and another search could give a different one", "arsenic's chemical potential is against its layers as r²SCAN relaxed them, which lie much further apart than in grey arsenic", "every interface is clean and at 0 K; the search lets the outer 3 to 4 Å of each crystal mix, which for a reactive metal can take up most or all of the contact, as that may be only 11 Å thick", "the search is short and can miss the lowest arrangement, and the barriers have no image lowering or band bending", "the k-mesh is shifted to leave out the zone's centre, so states at a band's very edge aren't sampled; a negative barrier means that the Fermi level lies in the band, and its size is rough", "VASP supplied the band edges' small steps from the k-mesh to the true extrema, and the spin–orbit shift"], "caution": "Some of these results are doubtful; see the notes after them.", "electron_barrier_eV": 1.6, "hole_barrier_eV": 0.16, "hse06_band_gap_eV": 1.76, "interface_energy_J_per_m2": 0.89, "interface_energy_with_no_reservoir_J_per_m2": 1.08, "values_are": "means over the cells", "cells_without_a_result": 0, "barrier_standard_error_eV": 0.14, "barrier_standard_error_is": "from the 0.14 eV by which such a contact's cells usually scatter", "chemical_potentials_against_the_elements_eV": {"B": -0.1, "As": -0.1, "Hf": -0.74, "Ni": -0.37, "Ga": -0.74}, "cells": [{"contact_face": "(110)", "contact_strains_percent": [-2.7, -2.7], "area_angstrom2": 48.6, "formula": "As39B35Ga14Hf14Ni29", "electron_barrier_eV": 1.6, "hole_barrier_eV": 0.16, "interface_energy_J_per_m2": 0.89, "k_mesh": [4, 4, 1], "largest_force_eV_per_angstrom": 0.114, "relaxation_settled": true, "thickest_mixed_layer_angstrom": 0.0, "contact_atoms": 57, "contact_atoms_over_3.6_angstrom_from_the_semiconductors": 40, "structure_from_the_learned_potential": {"lattice_angstrom": [[3.384, 4.786, 0.0], [-6.769, 4.786, 0.0], [-0.102, 0.292, 37.374]], "species": ["Ga", "Hf", "Hf", "Ga", "Ni", "Ni", "Ni", "Ni", "Ni", "Ga", "Ni", "Ni", "Ga", "Ni", "Hf", "Hf", "Ni", "As", "B", "As", "As", "As", "As", "As", "B", "B", "B", "B", "B", "B", "As", "As", "As", "B", "As", "B", "As", "B", "As", "B", "As", "B", "As", "B", "As", "B", "As", "B", "As", "B", "As", "B", "As", "B", "As", "B", "As", "B", "As", "B", "As", "B", "As", "B", "As", "B", "As", "B", "As", "B", "As", "B", "As", "B", "As", "As", "As", "B", "As", "B", "B", "B", "B", "B", "As", "As", "As", "As", "As", "B", "As", "Ni", "Hf", "Hf", "Ga", "Ni", "Ni", "Ni", "Ga", "Ni", "Ni", "Hf", "Ga", "Ni", "Hf", "Ga", "Ni", "Ni", "Ni", "Ga", "Ga", "Hf", "Hf", "Ni", "Ni", "Ni", "Ni", "Ga", "Ga", "Hf", "Hf", "Ni", "Ni", "Ni", "Ni", "Ga", "Ga", "Hf", "Hf", "Ni", "Ni"], "cartesian_positions_angstrom": [[-3.312, 8.278, -14.541], [-4.812, 5.702, -14.524], [-1.787, 3.521, -14.458], [0.146, 5.798, -14.412], [-0.727, 1.048, -14.466], [0.929, 3.442, -14.432], [-2.257, 6.011, -13.946], [-4.323, 3.161, -13.723], [-4.018, 7.099, -12.588], [0.122, 2.177, -12.497], [-5.91, 4.625, -12.362], [-0.82, 4.645, -12.326], [-3.406, 4.75, -12.163], [-2.43, 2.284, -12.185], [1.691, 4.68, -12.143], [-1.642, 6.884, -11.268], [-5.104, 7.062, -10.538], [-3.366, 8.58, -10.242], [-1.737, 2.358, -10.198], [-0.142, 3.698, -10.176], [-3.346, 3.624, -9.984], [-1.684, 6.038, -8.528], [-5.07, 6.012, -8.483], [1.693, 5.977, -8.491], [0.014, 0.025, -8.428], [-0.015, 4.812, -8.414], [-3.367, 4.841, -8.345], [-1.684, 7.192, -6.793], [-1.692, 2.393, -6.781], [1.694, 2.394, -6.771], [-3.383, 8.371, -6.776], [0.003, 3.584, -6.766], [-3.377, 3.592, -6.732], [-3.381, 4.791, -5.058], [-1.69, 5.991, -5.089], [0.004, -0.003, -5.08], [-5.075, 5.987, -5.078], [-0.003, 4.784, -5.077], [-1.69, 1.193, -5.084], [-1.692, 7.18, -3.384], [-3.384, 3.59, -3.384], [-5.077, 7.18, -3.384], [-3.384, 8.376, -3.384], [-1.692, 2.393, -3.384], [0.0, 3.59, -3.384], [-3.384, 4.786, -1.692], [-1.692, 5.983, -1.692], [-6.769, 4.786, -1.692], [-5.077, 5.983, -1.692], [0.0, 4.786, -1.692], [-1.692, 1.197, -1.692], [-1.692, 7.18, 0.0], [-3.384, 3.59, 0.0], [1.692, 2.393, 0.0], [-3.384, 8.376, 0.0], [-1.692, 2.393, 0.0], [0.0, 3.59, 0.0], [-3.384, 4.786, 1.692], [-1.692, 5.983, 1.692], [0.0, 0.0, 1.692], [-5.077, 5.983, 1.692], [0.0, 4.786, 1.692], [1.692, 5.983, 1.692], [-1.692, 7.18, 3.384], [-3.384, 3.59, 3.384], [-5.077, 7.18, 3.384], [-3.384, 8.376, 3.384], [-1.692, 2.393, 3.384], [0.0, 3.59, 3.384], [-3.388, 4.79, 5.062], [-1.692, 5.985, 5.095], [0.002, -0.01, 5.075], [-5.079, 5.985, 5.09], [-0.001, 4.783, 5.071], [-1.69, 1.193, 5.077], [-3.39, 3.59, 6.735], [-0.0, 3.587, 6.757], [-1.7, 2.407, 6.758], [-3.387, 8.365, 6.765], [1.693, 2.384, 6.805], [-1.695, 7.175, 6.814], [-0.016, 4.826, 8.392], [-3.378, 4.809, 8.37], [-0.006, 0.032, 8.388], [1.689, 5.986, 8.442], [-5.071, 5.996, 8.548], [-1.703, 6.035, 8.586], [-3.388, 3.517, 9.982], [-0.082, 3.658, 10.106], [-1.704, 2.355, 10.153], [-3.498, 8.614, 10.155], [-5.043, 6.961, 10.728], [-1.858, 7.124, 11.406], [1.609, 4.683, 12.042], [-3.537, 4.992, 11.969], [-2.605, 2.344, 12.025], [-0.948, 4.825, 12.133], [-5.986, 4.867, 12.114], [-0.138, 2.33, 12.32], [-4.452, 3.426, 13.638], [-2.446, 6.158, 13.998], [-4.999, 6.059, 14.117], [-0.01, 6.027, 14.177], [-0.886, 1.222, 14.333], [-1.893, 3.675, 14.22], [-3.427, 8.484, 14.206], [0.772, 3.69, 14.322], [-0.91, 4.866, 16.274], [-4.267, 7.25, 16.311], [-0.022, 2.504, 16.404], [-3.389, 4.929, 16.398], [-1.674, 7.327, 16.27], [1.661, 4.884, 16.462], [-5.896, 4.967, 16.308], [-2.513, 2.542, 16.45], [-4.303, 3.621, 18.601], [-0.856, 1.337, 18.609], [0.006, 6.12, 18.578], [-3.382, 8.525, 18.532], [-5.05, 6.11, 18.495], [-1.694, 3.77, 18.529], [0.866, 3.739, 18.662], [-2.454, 6.255, 18.624], [-4.236, 7.301, 20.624], [-0.874, 4.86, 20.726], [-3.373, 4.941, 20.617], [0.028, 2.526, 20.78], [1.684, 4.944, 20.759], [-1.645, 7.323, 20.946], [-2.461, 2.598, 20.683], [-5.899, 4.954, 20.641]]}, "structure_relaxed_in_r2scan": {"lattice_angstrom": [[3.384, 4.786, 0.0], [-6.769, 4.786, 0.0], [-0.108, 0.29, 37.439]], "species": ["Ga", "Hf", "Hf", "Ga", "Ni", "Ni", "Ni", "Ni", "Ni", "Ga", "Ni", "Ni", "Ga", "Ni", "Hf", "Hf", "Ni", "As", "B", "As", "As", "As", "As", "As", "B", "B", "B", "B", "B", "B", "As", "As", "As", "B", "As", "B", "As", "B", "As", "B", "As", "B", "As", "B", "As", "B", "As", "B", "As", "B", "As", "B", "As", "B", "As", "B", "As", "B", "As", "B", "As", "B", "As", "B", "As", "B", "As", "B", "As", "B", "As", "B", "As", "B", "As", "As", "As", "B", "As", "B", "B", "B", "B", "B", "As", "As", "As", "As", "As", "B", "As", "Ni", "Hf", "Hf", "Ga", "Ni", "Ni", "Ni", "Ga", "Ni", "Ni", "Hf", "Ga", "Ni", "Hf", "Ga", "Ni", "Ni", "Ni", "Ga", "Ga", "Hf", "Hf", "Ni", "Ni", "Ni", "Ni", "Ga", "Ga", "Hf", "Hf", "Ni", "Ni", "Ni", "Ni", "Ga", "Ga", "Hf", "Hf", "Ni", "Ni"], "cartesian_positions_angstrom": [[-3.29, 8.279, -14.556], [-4.832, 5.73, -14.524], [-1.782, 3.514, -14.45], [0.123, 5.825, -14.412], [-0.744, 1.039, -14.477], [0.94, 3.5, -14.419], [-2.277, 6.009, -13.998], [-4.327, 3.151, -13.686], [-3.986, 7.149, -12.571], [0.141, 2.202, -12.499], [-5.929, 4.63, -12.383], [-0.833, 4.642, -12.308], [-3.438, 4.804, -12.179], [-2.473, 2.35, -12.123], [1.69, 4.745, -12.141], [-1.682, 6.844, -11.211], [-5.083, 7.058, -10.524], [-3.362, 8.578, -10.241], [-1.709, 2.34, -10.2], [-0.118, 3.668, -10.155], [-3.343, 3.63, -10.018], [-1.686, 6.015, -8.502], [-5.07, 6.007, -8.468], [1.688, 5.974, -8.47], [0.005, 0.024, -8.427], [-0.011, 4.798, -8.408], [-3.364, 4.839, -8.348], [-1.683, 7.186, -6.778], [-1.696, 2.395, -6.766], [1.694, 2.388, -6.759], [-3.381, 8.363, -6.769], [0.005, 3.58, -6.757], [-3.382, 3.588, -6.727], [-3.383, 4.792, -5.057], [-1.691, 5.984, -5.082], [0.001, -0.005, -5.078], [-5.077, 5.98, -5.072], [-0.002, 4.785, -5.072], [-1.69, 1.192, -5.078], [-1.692, 7.18, -3.384], [-3.384, 3.59, -3.384], [-5.077, 7.18, -3.384], [-3.384, 8.376, -3.384], [-1.692, 2.393, -3.384], [0.0, 3.59, -3.384], [-3.384, 4.786, -1.692], [-1.692, 5.983, -1.692], [-6.769, 4.786, -1.692], [-5.077, 5.983, -1.692], [0.0, 4.786, -1.692], [-1.692, 1.197, -1.692], [-1.692, 7.18, 0.0], [-3.384, 3.59, 0.0], [1.692, 2.393, 0.0], [-3.384, 8.376, 0.0], [-1.692, 2.393, 0.0], [0.0, 3.59, 0.0], [-3.384, 4.786, 1.692], [-1.692, 5.983, 1.692], [0.0, 0.0, 1.692], [-5.077, 5.983, 1.692], [0.0, 4.786, 1.692], [1.692, 5.983, 1.692], [-1.692, 7.18, 3.384], [-3.384, 3.59, 3.384], [-5.077, 7.18, 3.384], [-3.384, 8.376, 3.384], [-1.692, 2.393, 3.384], [0.0, 3.59, 3.384], [-3.388, 4.798, 5.052], [-1.692, 5.985, 5.083], [-0.0, -0.005, 5.071], [-5.079, 5.983, 5.083], [-0.001, 4.788, 5.063], [-1.691, 1.194, 5.068], [-3.389, 3.594, 6.717], [0.003, 3.585, 6.742], [-1.703, 2.412, 6.74], [-3.383, 8.366, 6.754], [1.693, 2.386, 6.793], [-1.689, 7.182, 6.783], [-0.012, 4.817, 8.376], [-3.373, 4.834, 8.349], [-0.009, 0.031, 8.393], [1.685, 5.986, 8.421], [-5.072, 5.996, 8.522], [-1.699, 6.023, 8.531], [-3.36, 3.554, 9.957], [-0.083, 3.652, 10.091], [-1.696, 2.358, 10.13], [-3.515, 8.614, 10.167], [-5.056, 6.943, 10.72], [-1.832, 7.076, 11.326], [1.593, 4.757, 12.046], [-3.597, 5.016, 11.952], [-2.58, 2.431, 12.018], [-0.998, 4.77, 12.096], [-6.002, 4.859, 12.135], [-0.09, 2.334, 12.351], [-4.441, 3.394, 13.597], [-2.442, 6.166, 13.881], [-4.984, 6.034, 14.143], [-0.023, 6.018, 14.178], [-0.896, 1.192, 14.343], [-1.904, 3.67, 14.244], [-3.415, 8.472, 14.203], [0.784, 3.694, 14.327], [-0.905, 4.841, 16.34], [-4.282, 7.227, 16.336], [-0.025, 2.493, 16.421], [-3.384, 4.924, 16.443], [-1.68, 7.321, 16.232], [1.67, 4.868, 16.464], [-5.883, 4.969, 16.363], [-2.505, 2.534, 16.493], [-4.313, 3.629, 18.563], [-0.891, 1.276, 18.614], [-0.015, 6.131, 18.616], [-3.364, 8.507, 18.566], [-5.081, 6.136, 18.551], [-1.673, 3.74, 18.594], [0.894, 3.8, 18.674], [-2.444, 6.24, 18.616], [-4.253, 7.287, 20.693], [-0.881, 4.85, 20.797], [-3.369, 4.951, 20.668], [0.024, 2.537, 20.832], [1.688, 4.942, 20.81], [-1.645, 7.341, 20.965], [-2.45, 2.616, 20.78], [-5.886, 4.985, 20.72]]}}], "notes_on_the_results": {"notes": ["in cell 1 the two interfaces together are rich in the semiconductor's anions, as the search could choose among a face's endings and add atoms; a real contact with fewer to draw on could have another barrier", "at hole barriers under 0.23 eV the Fermi level is inside r²SCAN's own valence band, whose holes may hold the barrier up", "the search could add or remove atoms at the chemical potentials given, as if from a reservoir, and the interface energy includes what that gained; had the two crystals been their only source, with pure elements left over, the same cells would give 1.08 J/m², or less if those elements reacted in turn"]}, "run_times": ["structure search with the learned potential PET-MAD (131 atoms): 599 s on 16 vCPUs (AMD EPYC).", "r²SCAN relaxation in our DFT code (131 atoms): 171 s on 16 vCPUs (AMD EPYC).", "r²SCAN single point in our DFT code (131 atoms): 600 s on 16 vCPUs (AMD EPYC)."]}